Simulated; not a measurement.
{"formula": "LaAlWO6", "space_group": "P312", "property": "band gap", "method": {"name": "HSE06, without phonons or spin–orbit coupling, but for the values that name the coupling", "program": "dft"}, "notes": ["The change that spin–orbit coupling makes to the gap is from HSE06 made self-consistent with it."], "values": {"band_gap_eV": 4.6, "gap_type": "direct", "valence_top_at": "Γ", "conduction_bottom_at": "Γ", "least_direct_gap_eV": 4.6, "band_gap_with_spin_orbit_eV": 4.53, "least_direct_gap_with_spin_orbit_eV": 4.53}, "structure": {"cell": {"a": 5.065, "c": 5.185}, "sites": [["La", "1a", 0, 0, 0], ["Al", "1d", "1/3", "2/3", 0.5], ["W", "1f", "2/3", "1/3", 0.5], ["O", "6l", 0.002, 0.3804, 0.7057]], "relaxed_in": "r²SCAN", "starting_structure": "a calculated one from the Alexandria database"}, "ground_state": {"method": "r²SCAN", "program": "dft", "energy_above_hull_meV_per_atom": 41, "band_gap_eV": 3.54, "band_gap_with_spin_orbit_eV": 3.47, "magnetic_order": "none"}, "notes_on_the_results": {"on_the_method": {"known_error": "In our tests on 35 oxides of early transition metals to which it gave over 4 eV, HSE06's gap was always wider than the measured one, mostly an edge of absorption, by 1.0 eV on average."}}, "run_times": {"this_property": ["HSE06 single point with band energies (9 atoms, 4×4×4 k-mesh, bands at 2 k-points): 16 s on 16 vCPUs (AMD EPYC).", "HSE06 single point (9 atoms, 4×4×4 k-mesh): 11 s on 16 vCPUs (AMD EPYC).", "HSE06+SOC single point (9 atoms, 4×4×4 k-mesh): 40 s on 16 vCPUs (AMD EPYC).", "Together these used 18 vCPU-minutes."]}}